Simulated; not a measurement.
{"material": "amorphous C₇₈B₉Si₈N₅ at 3.133 g/cm³", "family": "covalent amorphous films", "design": {"base": "C", "second": "Si", "second_percent": 8, "third": "N", "third_percent": 5, "fourth": "B", "fourth_percent": 9, "packing": 98}, "nominal_atomic_percent": {"B": 9.0, "C": 78.0, "N": 5.0, "Si": 8.0}, "method": "One cell of this glass, which learned potentials quenched from the melt and DFT then relaxed. One cell's values scatter about the glass's. Springs hindered gas molecules from forming while it was hot, and where there is Si they also hinder any O from bonding to C or H. The density is an input. So fast a quench leaves far more dangling bonds than a real film has, and the composition may really crystallise or unmix. VASP then calculated the cells in r²SCAN+rVV10 at one k-point, without spin. A cell counts as relaxed if no force is over 0.15 eV/Å. A learned potential proposes how the ions follow a strain or a field, and directions in which it slides are pinned. That can leave one cell's modulus a fifth too high. The moduli are Voigt's averages, an upper bound. Neighbours are counted within 0.4 Å of the sum of their covalent radii but not across four-membered rings, and their means are over the atoms other than hydrogen. The mean bond length averages each kind of bond's median, and leaves out bonds to hydrogen. The formation energy is from the elements' crystals and molecules, whose runs had their own cutoff and k-meshes, with no correction. The electrons' responses are plain r²SCAN's. The spectrum is of independent electrons on a finer mesh, with the empty bands raised by HSE06's shift. The index is at 633 nm, from ε∞ in a finite field, with that spectrum's dispersion. A defect's absorption can pull a cell's index below √ε∞.", "check_against_measurements": {"summary": "Against measurements on deposited films, at their measured densities, this method's mean error, and its root-mean-square error in a change, were: Young's modulus 15% high and 31% (9 cases, and 4 with no value); index 31% high and 76% (10 cases, and 7 with no value); dielectric constant κ 4% low and 23% (13 cases, and 1 with no value). Over amorphous materials of all sorts, they were 1% high and 2% for 50 bond lengths, and 1% high and 13% for 53 coordination numbers. The index did no better than predicting no change. No formation energy or thermal conductivity was compared.", "properties": {"Young's modulus": {"bar": "missed, with an error in a change of 31%, against a bar of 22% and 143% for predicting no change", "least_change_taken_as_resolved": "37%"}, "dielectric constant κ": {"bar": "missed, with an error in a change of 23%, against a bar of 15% and 40% for predicting no change", "least_change_taken_as_resolved": "27%"}, "mean bond length": {"bar": "missed, with an error in a change of 2.7% among films, against a bar of 2% and 22% for predicting no change", "least_change_taken_as_resolved": "4%"}, "mean coordination number": {"bar": "missed, with an error in a change of 13% (15% among films), against a bar of 10% and 69% for predicting no change", "least_change_taken_as_resolved": "17%"}}, "failed": {"refractive index": "an error in a change of 76%, against a bar of 3.5% and 18% for predicting no change"}}, "atoms_in_the_cell": {"B": 9, "C": 78, "N": 5, "Si": 8}, "density_g_per_cm3": 3.133, "youngs_modulus_gpa": 559.93, "mean_coordination": 3.76, "mean_bond_length_angstrom": 1.594, "formation_energy_ev_per_atom": 0.468, "pressure_gpa": 10.789, "bulk_modulus_gpa": 317.288, "shear_modulus_gpa": 232.167, "hse06_gap_between_levels_at_gamma_ev": 0.453, "failures": ["It gave no response to a field. Its gap in r²SCAN is under 0.25 eV, which is too narrow for a finite field."], "structure_from_the_learned_potential": {"cubic_cell_side_angstrom": 8.897, "positions_angstrom": {"B": [[7.697, 7.415, 4.389], [1.359, 6.3, 8.882], [8.604, 3.268, 8.303], [4.509, 8.178, 8.769], [2.619, 8.394, 4.154], [7.015, 2.624, 5.955], [4.379, 4.873, 1.899], [0.56, 7.083, 6.321], [3.838, 2.697, 6.292]], "C": [[4.517, 8.77, 1.375], [5.237, 2.706, 2.564], [8.829, 0.983, 8.67], [8.234, 3.506, 1.024], [1.493, 0.889, 6.171], [3.911, 1.191, 5.757], [6.543, 0.603, 8.385], [1.938, 6.101, 6.655], [7.929, 5.522, 8.136], [2.545, 2.933, 7.134], [3.169, 6.839, 7.2], [2.125, 0.054, 8.641], [2.504, 4.123, 8.036], [1.448, 5.198, 7.799], [7.63, 1.249, 5.325], [8.361, 1.246, 4.076], [8.199, 0.961, 1.152], [0.007, 5.015, 3.069], [2.874, 5.739, 3.841], [0.019, 4.613, 7.615], [2.172, 7.368, 2.153], [6.025, 8.732, 1.719], [0.79, 2.163, 8.437], [1.889, 6.851, 3.551], [8.189, 6.851, 7.603], [7.922, 8.779, 3.404], [4.763, 0.087, 6.53], [2.595, 1.126, 0.565], [0.716, 8.706, 8.257], [6.26, 1.768, 3.355], [5.875, 4.165, 2.313], [5.164, 0.6, 5.2], [4.788, 6.659, 0.201], [4.412, 5.977, 7.836], [1.997, 0.533, 3.098], [0.506, 8.703, 6.638], [3.928, 1.152, 1.027], [8.748, 6.424, 5.004], [7.374, 2.531, 7.486], [7.689, 1.094, 7.68], [4.867, 3.579, 7.24], [1.648, 1.947, 7.26], [5.327, 6.084, 4.639], [6.198, 1.617, 4.991], [0.126, 7.372, 8.763], [6.198, 6.492, 0.567], [1.016, 2.602, 2.096], [4.686, 2.434, 1.085], [7.689, 2.305, 3.2], [2.001, 4.73, 1.62], [6.211, 7.266, 4.675], [7.969, 0.334, 6.43], [1.746, 2.373, 0.73], [3.733, 7.678, 2.145], [3.921, 6.326, 1.35], [2.986, 4.626, 2.784], [3.502, 8.162, 6.578], [4.138, 6.443, 4.104], [0.625, 4.211, 1.98], [8.699, 8.649, 2.005], [6.347, 0.245, 3.111], [6.785, 0.666, 0.818], [1.97, 1.983, 3.202], [6.841, 7.458, 1.237], [3.111, 8.111, 8.084], [5.509, 8.807, 7.758], [4.024, 4.469, 8.092], [6.825, 4.108, 1.007], [2.308, 6.22, 1.146], [6.982, 5.332, 0.206], [2.504, 3.704, 0.594], [1.302, 8.613, 2.233], [5.394, 8.45, 4.1], [2.756, 0.19, 5.65], [4.092, 7.81, 3.626], [3.991, 3.803, 0.715], [0.548, 6.136, 3.723], [8.424, 2.254, 1.88]], "N": [[8.25, 7.513, 1.235], [3.843, 3.709, 5.08], [7.058, 4.041, 5.319], [0.961, 3.74, 5.153], [5.545, 6.07, 6.961]], "Si": [[0.979, 2.031, 4.751], [5.95, 2.96, 8.55], [6.642, 7.508, 6.758], [3.573, 3.061, 3.455], [8.593, 4.732, 5.807], [2.401, 4.752, 5.307], [5.452, 4.718, 5.852], [7.305, 4.128, 3.527]]}}, "structure_relaxed_by_dft": {"cubic_cell_side_angstrom": 8.897, "positions_angstrom": {"B": [[7.726, 7.398, 4.338], [1.34, 6.3, 8.873], [8.606, 3.286, 8.329], [4.51, 8.166, 8.768], [2.596, 8.425, 4.166], [6.807, 2.738, 6.026], [4.364, 4.857, 1.896], [0.548, 7.097, 6.308], [3.833, 2.712, 6.282]], "C": [[4.529, 8.754, 1.385], [5.256, 2.691, 2.612], [8.834, 0.992, 8.66], [8.233, 3.517, 1.042], [1.535, 0.896, 6.179], [3.937, 1.22, 5.734], [6.549, 0.616, 8.351], [1.94, 6.104, 6.667], [7.917, 5.537, 8.138], [2.542, 2.938, 7.112], [3.165, 6.85, 7.199], [2.122, 0.034, 8.633], [2.505, 4.113, 8.025], [1.449, 5.198, 7.798], [7.643, 1.054, 5.291], [8.397, 1.187, 4.065], [8.208, 0.969, 1.136], [0.002, 5.041, 3.06], [2.862, 5.777, 3.834], [0.008, 4.624, 7.61], [2.194, 7.393, 2.119], [6.037, 8.751, 1.715], [0.792, 2.17, 8.441], [1.88, 6.893, 3.518], [8.164, 6.877, 7.574], [7.954, 8.744, 3.364], [4.747, 0.123, 6.519], [2.534, 1.084, 0.644], [0.715, 8.709, 8.239], [6.288, 1.764, 3.378], [5.868, 4.161, 2.324], [5.188, 0.607, 5.199], [4.792, 6.634, 0.221], [4.405, 5.92, 7.873], [2.024, 0.56, 3.108], [0.559, 8.708, 6.653], [3.915, 1.149, 1.089], [8.76, 6.439, 4.991], [7.387, 2.551, 7.458], [7.708, 1.111, 7.666], [4.866, 3.5, 7.264], [1.668, 1.945, 7.272], [5.327, 6.096, 4.627], [6.265, 1.617, 5.053], [0.115, 7.374, 8.746], [6.205, 6.488, 0.582], [1.007, 2.625, 2.11], [4.631, 2.406, 1.161], [7.703, 2.282, 3.215], [1.983, 4.747, 1.606], [6.235, 7.284, 4.736], [8.122, 0.466, 6.429], [1.726, 2.368, 0.75], [3.752, 7.661, 2.149], [3.908, 6.315, 1.353], [2.984, 4.644, 2.779], [3.503, 8.177, 6.57], [4.132, 6.477, 4.122], [0.604, 4.211, 1.979], [8.727, 8.653, 1.967], [6.368, 0.24, 3.11], [6.791, 0.675, 0.801], [1.991, 1.995, 3.191], [6.862, 7.486, 1.212], [3.118, 8.106, 8.092], [5.519, 8.776, 7.74], [4.009, 4.439, 8.117], [6.801, 4.075, 1.004], [2.31, 6.225, 1.13], [6.98, 5.334, 0.215], [2.493, 3.687, 0.592], [1.365, 8.657, 2.104], [5.422, 8.461, 4.115], [2.77, 0.207, 5.628], [4.103, 7.846, 3.631], [3.983, 3.794, 0.738], [0.539, 6.16, 3.698], [8.425, 2.248, 1.885]], "N": [[8.27, 7.511, 1.21], [3.848, 3.772, 5.109], [7.029, 4.048, 5.307], [0.957, 3.73, 5.141], [5.489, 5.967, 6.968]], "Si": [[1.004, 2.022, 4.755], [5.951, 2.91, 8.593], [6.504, 7.372, 6.772], [3.579, 3.086, 3.48], [8.583, 4.731, 5.793], [2.367, 4.799, 5.296], [5.38, 4.68, 5.8], [7.319, 4.121, 3.513]]}}, "run_times": ["melt and quenches on learned NEPs in LAMMPS, and an anneal on PET-MAD-S 1.6, 6 runs (100 atoms): 3,282 to 3,587 s each on 4 vCPUs (Intel Xeon).", "r²SCAN+rVV10 relaxation in VASP, 6 runs (100 atoms): 257 to 851 s each on 16 vCPUs (AMD EPYC, Intel Xeon).", "r²SCAN response to a field in VASP, 3 runs (100 atoms): 613 to 865 s each on 16 vCPUs (AMD EPYC, Intel Xeon).", "r²SCAN+rVV10 force constants in VASP, with no result, 2 runs: 248 to 267 s each on 16 vCPUs (Intel Xeon).", "r²SCAN+rVV10 elastic constants in VASP, 6 runs (100 atoms): 419 to 748 s each on 16 vCPUs (AMD EPYC, Intel Xeon).", "HSE06 levels in VASP, 4 runs (100 atoms): 64 to 80 s each on 16 vCPUs (AMD EPYC, Intel Xeon).", "r²SCAN optical spectrum in VASP, 4 runs (100 atoms): 165 to 298 s each on 16 vCPUs (AMD EPYC, Intel Xeon).", "r²SCAN+rVV10 force constants in VASP (100 atoms): 626 s on 16 vCPUs (AMD EPYC).", "r²SCAN response to a field in VASP, with no result: 36 s on 16 vCPUs (AMD EPYC)."]}